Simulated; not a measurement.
{"property": "core-level binding energies and their shifts (XPS)", "surface": "bare Cu(100)", "species": "What this step leaves on the surface.", "step": "Dissociative adsorption, on bare Cu(100): AlMe₃ monomer dissociates at its bond to Me", "equation": "AlMe₃ → AlMe₂* + Me*", "notation": "A star marks what is bound to the surface. Me is methyl. AlMe₃ arrives as a monomer. Such compounds can form dimers or chains, and the energies leave out what it takes to part those.", "molecules": ["AlMe₃, trimethylaluminium (TMA)"], "structure_from": "r²SCAN+rVV10 in our DFT code relaxed it, after a search with a learned potential. In that functional the step's energy is -1.25 eV, where a negative one is downhill. That doesn't show that the step occurs, and the product may have lower forms.", "series": ["Core levels after a step on several surfaces: AlMe₃ monomer dissociates at its bond to Me, changing the surface"], "slab": "The slab was cut from the bulk crystal, with 4 atomic layers. The lowest 2 are held at the bulk's places. Here its cell has 64 Cu, Al, 3 C and 9 H in all, on 1.01 nm², which makes 0.99 of the added species per nm².", "definition": "A binding energy is the energy that takes one electron out of that atom's core shell, with the other electrons relaxed and the nuclei held, as in the main line of an X-ray photoelectron spectrum (XPS). It counts from the Fermi level. For a shift from a gas, the clean face's work function is added. A shift is this line less the other, so that a positive one is a higher binding energy. Its initial-state part is the change in the depth of the shell's Kohn–Sham level without a hole, and its final-state part is the rest, which is negative where the hole is better screened. Satellites, multiplets and vibrations are left out.", "method": "Plane-wave PAW DFT in VASP 6.6.1, in r²SCAN, RPBE and PBEsol, all on that one structure, with a cutoff of 450 eV, real-space projectors, Gaussian smearing of 0.15 eV, a shifted 4×4 mesh, and the Coulomb kernel cut off across the vacuum. The PAW files are Cu, Al_GW, C and H. Each energy is the difference of two self-consistent total energies, with and without the hole (ΔSCF). The hole is spherical and has no spin, and the rest of the core is frozen. The runs have no spin. The electron goes to the Fermi level. Our own classical correction, for a charge and its mirror image with the calculated dipole, takes out the repulsion of the hole's periodic images. Charges are Bader's, from critic2, and count the hole's own. They're only a rough guide to a shift, since a hole makes its atom's basin swell, and the border between two atoms of one element moves easily. So a species' gain of Bader electrons overstates what the hole draws from the slab, most of all where its atom is bonded to the surface. A bond here is a distance within about 0.4 Å of the sum of two covalent radii. For H that is 0.3 Å, so a line's fragment may be named without an H that bridges to the surface.", "scale": "The calculation gives only differences, so each functional is made to match one measured line of each element, which no shift depends on: Al 2p3/2 at 72.7 eV from the Fermi level in aluminium (as given by Preobrajenski et al., 2021); C 1s at 290.84 eV in CH4 gas (as given by Wang and Chong, 2025); Cu 2p3/2 at 932.7 eV from the Fermi level in copper (as given by the X-Ray Data Booklet).", "known_errors": "Our lab check was on faces of metals, clean and with atoms or small molecules. r²SCAN missed 19 measured shifts of the substrate's own top atoms by 0.07 eV on average, or 20% of their mean size (RPBE by 0.06 eV and PBEsol by 0.06 eV), and by 0.1 at most, and had the right sign in 15 of the 15 of 0.2 eV or more. It missed 34 binding energies by 0.20 eV on average, or 0.05% (RPBE by 0.26 eV and PBEsol by 0.27 eV), and by 0.7 at most. In a change of those from one species or surface to another it missed by 0.29 eV, or 23% of the changes' mean size. That met our own marks. It had no case like this one, with such a species on this sort of substrate, so these values' errors may be larger. The scale of Al is set in a metallic crystal, and carries over to other materials less well. On such scales r²SCAN's binding energies of gases were off from measurements by -0.1 to +0.1 eV for Sn, -1.2 to -0.3 eV for Ti, -1.1 to -0.3 eV for Cr, +0.3 to +0.4 eV for Fe and +0.2 to +0.9 eV for Co (at most 0.3%), and no other element was tested. A distance between such a line and another element's has that error too, and shifts between like compounds should be surer. On the molecules by which we chose the PAW files, r²SCAN's shifts differed on average from those of all-electron PySCF, whose whole core relaxes, by 0.15 eV for Al (6%; 6 molecules; 0.09 eV in the final-state part alone), 0.05 eV for C (1%; 10 molecules; 0.03 eV in the final-state part alone) and 0.09 eV for Cu (16%; 3 molecules; 0.10 eV in the final-state part alone). In tests on Al, Cu or Ru, a line moved by 0.02 eV on average and 0.07 at most with the holes twice as far apart, at the same coverage (6 holes, in PBEsol); by 0.01 eV on average and 0.02 at most with a finer k-mesh (6 holes, in PBEsol); by 0.04 eV on average and 0.14 at most with a cutoff of 600 eV and exact projectors (6 holes, in r²SCAN). At the top of a tall species the holes' distance moved one by 0.11 eV. No thicker slab of a metal was tested. No shift of a surface species from a free molecule was checked against measurements, and such a one also has the error of the face's vacuum level. The lines are for this coverage, and include the field of the species in the other cells. In three PBEsol tests outside metals, a quarter of the coverage moved a line by 0.14 to 0.37 eV, or 14 to 27% of the species' change to the vacuum level. A line also depends on its structure: bonds 0.02 Å shorter moved one molecule's Hf 4f by 0.22 eV.", "substrate": {"about": "Its own lines are of a hole in a supercell of 64 atoms of the bulk crystal, at the slab's calculated lattice. The scales' crystals have lattices of their own, so even a pure metal's line can differ a little from the one that sets its scale.", "binding_energy_eV": {"Cu 2p3/2": {"r²SCAN": 932.8, "RPBE": 932.81, "PBEsol": 932.81}}, "clean_face's_work_function_eV": {"r²SCAN": 4.59, "RPBE": 4.37, "PBEsol": 4.68}, "work_function_with_the_species_in_r²SCAN_eV": 4.27}, "lines": [{"line": "Al 2p3/2", "atom": "Al1", "which_is": "Al in C2H6Al, bonded to 2 C, and to 4 Cu of the surface", "atoms_like_it_with_itself": 1, "bond_lengths_ang": {"C": [1.96, 2.03], "surface Cu": [2.51, 2.51, 2.54, 2.6]}, "height_over_the_clean_face's_outermost_heavy_atom_ang": 1.9, "binding_energy_eV": {"r²SCAN": 72.33, "RPBE": 72.4, "PBEsol": 72.39}, "shifts": [{"from": "free AlMe3's Al bonded to 3 C", "eV": {"r²SCAN": -2.42, "RPBE": -2.51, "PBEsol": -2.24}, "initial-state_part_in_r²SCAN_eV": 0.97, "final-state_part_in_r²SCAN_eV": -3.39}], "in_r²SCAN": {"bader_charge_without_and_with_the_hole_e": [1.97, 1.14], "species'_gain_of_bader_electrons_with_the_hole": 1.55, "correction_for_the_hole's_images_already_included_eV": -0.01}}, {"line": "C 1s", "atom": "C2", "which_is": "C in CH3, bonded to 3 H, and to 2 Cu of the surface", "atoms_like_it_with_itself": 1, "bond_lengths_ang": {"H": [1.09, 1.1, 1.11], "surface Cu": [2.06, 2.16]}, "height_over_the_clean_face's_outermost_heavy_atom_ang": 1.8, "binding_energy_eV": {"r²SCAN": 283.3, "RPBE": 283.39, "PBEsol": 283.43}, "shifts": [{"from": "free AlMe3's C bonded to 3 H and Al", "eV": {"r²SCAN": -1.57, "RPBE": -1.68, "PBEsol": -1.44}, "initial-state_part_in_r²SCAN_eV": 1.63, "final-state_part_in_r²SCAN_eV": -3.2}], "in_r²SCAN": {"bader_charge_without_and_with_the_hole_e": [-0.4, -1.19], "species'_gain_of_bader_electrons_with_the_hole": 0.64, "correction_for_the_hole's_images_already_included_eV": -0.01}}, {"line": "C 1s", "atom": "C3", "which_is": "C in C2H6Al, bonded to 3 H and Al, and to Cu of the surface", "atoms_like_it_with_itself": 1, "bond_lengths_ang": {"H": [1.1, 1.1, 1.1], "Al": [2.03], "surface Cu": [2.38]}, "height_over_the_clean_face's_outermost_heavy_atom_ang": 2.5, "binding_energy_eV": {"r²SCAN": 283.35, "RPBE": 283.42, "PBEsol": 283.43}, "shifts": [{"from": "free AlMe3's C bonded to 3 H and Al", "eV": {"r²SCAN": -1.52, "RPBE": -1.65, "PBEsol": -1.43}, "initial-state_part_in_r²SCAN_eV": 1.29, "final-state_part_in_r²SCAN_eV": -2.81}], "in_r²SCAN": {"bader_charge_without_and_with_the_hole_e": [-0.67, -1.34], "species'_gain_of_bader_electrons_with_the_hole": 0.58, "correction_for_the_hole's_images_already_included_eV": -0.04}}, {"line": "C 1s", "atom": "C4", "which_is": "C in C2H6Al, bonded to 3 H and Al", "atoms_like_it_with_itself": 1, "bond_lengths_ang": {"H": [1.09, 1.09, 1.09], "Al": [1.96]}, "height_over_the_clean_face's_outermost_heavy_atom_ang": 3.4, "binding_energy_eV": {"r²SCAN": 283.28, "RPBE": 283.38, "PBEsol": 283.36}, "shifts": [{"from": "free AlMe3's C bonded to 3 H and Al", "eV": {"r²SCAN": -1.59, "RPBE": -1.69, "PBEsol": -1.5}, "initial-state_part_in_r²SCAN_eV": 0.59, "final-state_part_in_r²SCAN_eV": -2.18}], "in_r²SCAN": {"bader_charge_without_and_with_the_hole_e": [-0.7, -1.32], "species'_gain_of_bader_electrons_with_the_hole": 0.63, "correction_for_the_hole's_images_already_included_eV": -0.13}}, {"line": "Cu 2p3/2", "atom": "Cu5", "which_is": "surface Cu bonded to 8 Cu, and to C and Al of the species", "atoms_like_it_with_itself": 1, "bond_lengths_ang": {"Cu": "2.55 to 2.59", "species C": [2.38], "species Al": [2.51]}, "height_over_the_clean_face's_outermost_heavy_atom_ang": 0.2, "binding_energy_eV": {"r²SCAN": 932.69, "RPBE": 932.69, "PBEsol": 932.7}, "shifts": [{"from": "the substrate's own line", "eV": {"r²SCAN": -0.12, "RPBE": -0.12, "PBEsol": -0.11}, "initial-state_part_in_r²SCAN_eV": -0.23, "final-state_part_in_r²SCAN_eV": 0.11}], "in_r²SCAN": {"bader_charge_without_and_with_the_hole_e": [0.06, 0.57], "correction_for_the_hole's_images_already_included_eV": 0.0}}, {"line": "Cu 2p3/2", "atom": "Cu6", "which_is": "surface Cu bonded to 8 Cu, and to Al of the species", "atoms_like_it_with_itself": 3, "bond_lengths_ang": {"Cu": "2.48 to 2.55", "species Al": [2.54]}, "height_over_the_clean_face's_outermost_heavy_atom_ang": 0.0, "binding_energy_eV": {"r²SCAN": 932.76, "RPBE": 932.77, "PBEsol": 932.76}, "shifts": [{"from": "the substrate's own line", "eV": {"r²SCAN": -0.04, "RPBE": -0.04, "PBEsol": -0.05}, "initial-state_part_in_r²SCAN_eV": -0.16, "final-state_part_in_r²SCAN_eV": 0.12}], "in_r²SCAN": {"bader_charge_without_and_with_the_hole_e": [-0.27, 0.19], "range_of_the_like_atoms'_initial-state_shifts_from_this_one_eV": [-0.07, 0.05], "correction_for_the_hole's_images_already_included_eV": 0.0}}, {"line": "Cu 2p3/2", "atom": "Cu7", "which_is": "surface Cu bonded to 8 Cu, and to C of the species", "atoms_like_it_with_itself": 2, "bond_lengths_ang": {"Cu": "2.45 to 2.56", "species C": [2.16]}, "height_over_the_clean_face's_outermost_heavy_atom_ang": 0.1, "binding_energy_eV": {"r²SCAN": 932.55, "RPBE": 932.56, "PBEsol": 932.57}, "shifts": [{"from": "the substrate's own line", "eV": {"r²SCAN": -0.25, "RPBE": -0.25, "PBEsol": -0.24}, "initial-state_part_in_r²SCAN_eV": -0.34, "final-state_part_in_r²SCAN_eV": 0.09}], "in_r²SCAN": {"bader_charge_without_and_with_the_hole_e": [0.16, 0.65], "range_of_the_like_atoms'_initial-state_shifts_from_this_one_eV": [0.0, 0.14], "correction_for_the_hole's_images_already_included_eV": 0.0}}], "agreement_of_the_functionals": {"shifts_whose_sign_they_agree_on": 6, "shifts_whose_sign_they_disagree_on": 0, "other_shifts_within_0.1_eV_of_zero_in_one_or_more": 1, "their_mean_span": "0.14 eV, or 13% of the shifts' mean size"}, "clean_face's_top_atoms'_binding_energies_in_r²SCAN_eV": ["Cu bonded to 8 Cu, 0.0 Å deep: 932.43", "Cu bonded to 12 Cu, 1.7 Å deep: 932.76"], "structure": {"about": "In Å, with z along the outward normal. The atoms with lines are numbered, and the rest of the species and the slab's nearest atoms follow.", "cell_ang": [[10.07, 0.0, 0.0], [0.0, 10.07, 0.0], [0.0, 0.0, 20.0]], "atoms": ["Al1 0.00 0.00 0.00", "C2 2.42 4.03 -0.04", "C3 -1.23 1.46 0.68", "C4 0.78 -0.94 1.54", "Cu5 -1.27 1.35 -1.69", "Cu6 -1.26 -1.20 -1.85", "Cu7 3.73 3.88 -1.75", "H -0.55 2.08 1.29", "H -1.89 0.90 1.35", "H -1.88 2.18 0.16", "H 2.17 4.99 0.41", "H 3.47 3.83 0.25", "H 1.85 3.24 0.47", "H 1.29 -0.23 2.19", "H -0.02 -1.41 2.13", "H 1.49 -1.71 1.25", "Cu 1.28 3.88 -1.75", "Cu -2.53 -2.42 -3.60", "Cu -1.27 -3.68 -1.86", "Cu -0.01 -2.43 -3.61", "Cu -2.51 0.11 -3.57", "Cu 1.24 -1.16 -1.86", "Cu -0.03 0.12 -3.60", "Cu -3.78 -1.16 -1.86", "Cu 2.51 5.13 -3.60", "Cu 2.50 2.62 -3.59", "Cu 5.00 2.63 -3.57", "Cu 5.00 5.12 -3.58", "Cu 1.28 1.30 -1.85", "Cu -3.82 1.35 -1.87", "Cu 6.28 3.87 -1.88", "Cu 3.77 1.32 -1.87", "Cu 3.78 6.43 -1.87", "Cu -1.27 3.90 -1.88", "Cu -2.51 2.59 -3.57", "Cu 0.00 2.62 -3.55", "Cu 1.24 -3.65 -1.87", "Cu -1.27 -1.16 -5.39", "Cu 6.29 6.38 -1.86"]}, "run_times": ["the ground state of a slab in VASP, in PBEsol and then RPBE and then r²SCAN (77 atoms): 1,818 s on 16 vCPUs (AMD EPYC).", "a core hole of a slab in VASP, in PBEsol and then RPBE and then r²SCAN, 7 runs (77 atoms): 1,523 to 1,976 s each on 16 vCPUs (AMD EPYC, Intel Xeon)."]}